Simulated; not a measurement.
{"formula": "Mg4NiAg3", "space_group": "P4/mmm", "property": "Bader charges", "method": {"name": "r²SCAN, with Bader's analysis of the density", "program": "our DFT code", "known_error": "In our tests on over 100 crystals, our DFT code's and VASP's mean charges of an element differed by 0.01 e in the median, and by about 0.3 e at most, in perchlorates, where our DFT code's match a calculation with all the electrons."}, "notes": ["Sites are numbered by element in the order of the structure's list, and are given only where an element's atoms differ by 0.05 e or more.", "A Bader charge is not an oxidation state: in a salt it's usually smaller, and in an alloy it also counts how the atoms share the space.", "Our own script averages the atoms' charges, and gives any maximum of the density on a bond between two like atoms of a non-metal or metalloid to those atoms.", "Electrons between the atoms, as in an electride, count as an atom's unless the density has a maximum there."], "structure": {"cell": {"a": 3.186, "c": 13.348}, "sites": [["Mg", "2g", 0, 0, 0.1072], ["Mg", "2g", 0, 0, 0.3688], ["Ni", "1c", 0.5, 0.5, 0], ["Ag", "1d", 0.5, 0.5, 0.5], ["Ag", "2h", 0.5, 0.5, 0.2364]], "relaxed_in": "r²SCAN", "starting_structure": "a calculated one from the Alexandria database"}, "values": {"mean_charges_e": {"Mg": 1.55, "Ni": -1.77, "Ag": -1.48}, "charges_of_unlike_sites_e": {"Ag1": -1.54, "Ag2": -1.45}, "mean_basin_volumes_Å3": {"Mg": 6.1, "Ni": 25.1, "Ag": 28.7}}, "ground_state": {"method": "r²SCAN", "program": "our DFT code", "energy_above_hull_meV_per_atom": 29, "magnetic_order": "none"}, "run_times": {"this_property": ["Our DFT code, r²SCAN single point with Bader charges (8 atoms, 676 k-points): 22 s on 4 vCPUs (AMD EPYC)."]}}